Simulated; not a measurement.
{"formula": "Ba3ZnIn", "space_group": "P2_1/c", "property": "electric field gradients and quadrupole couplings", "method": {"name": "r²SCAN", "program": "dft", "known_error": "These runs use the DFT code's usual PAW data, as the ground state did."}, "notes": ["The gradients are for atoms at rest. Vzz is the tensor's principal value of largest size. A coupling is the size of eQVzz/h, for the isotope's tabulated quadrupole moment Q (Stone, IAEA, INDC(NDS)-0833, 2021). A site's number counts its element's sites in the structure's order.", "Spin–orbit coupling is left out, which can move the gradients at and beside In. In our tests it moved some heavy elements' by next to nothing, and Bi's in Bi₂Se₃ by over half.", "The gradients are those of the magnetic state, whose order, uneven filling of the orbitals or slight distortion can give a site a gradient or an asymmetry that the structure's symmetry forbids. Where it makes a site's atoms differ, the largest is given. An NQR line leaves out the hyperfine field of that order, which would split it.", "The remaining notes are on the crystal's structure and ground state.", "r²SCAN can give a metal moments that are too large, or that the real one lacks, and can choose the wrong order."], "caution": "Some of these results are doubtful; see the notes after them.", "values": {"sites": {"Ba1": {"Vzz_1e21_V_per_m2": -10.2, "asymmetry": 0.83, "isotope": "137Ba", "quadrupole_coupling_size_MHz": 58.1, "highest_NQR_line_MHz": 32.2}, "Ba2": {"Vzz_1e21_V_per_m2": 8.8, "asymmetry": 0.39, "isotope": "137Ba", "quadrupole_coupling_size_MHz": 50.2, "highest_NQR_line_MHz": 25.7}, "Ba3": {"Vzz_1e21_V_per_m2": -8.4, "asymmetry": 0.88, "isotope": "137Ba", "quadrupole_coupling_size_MHz": 48.0, "highest_NQR_line_MHz": 26.9}, "Zn": {"Vzz_1e21_V_per_m2": 4.05, "asymmetry": 0.9, "isotope": "67Zn", "quadrupole_coupling_size_MHz": 12.0, "highest_NQR_line_MHz": 3.22}, "In": {"Vzz_1e21_V_per_m2": 5.72, "asymmetry": 0.99, "isotope": "115In", "quadrupole_coupling_size_MHz": 107, "highest_NQR_line_MHz": 16.3}}}, "structure": {"cell": {"a": 10.836, "b": 6.915, "c": 13.487, "beta": 118.19}, "sites": [["Ba", "4e", 0.0436, 0.1118, 0.162], ["Ba", "4e", 0.3239, 0.6643, 0.1639], ["Ba", "4e", 0.3669, 0.2068, 0.9668], ["Zn", "4e", 0.2692, 0.6878, 0.8882], ["In", "4e", 0.0489, 0.1065, 0.4292]], "relaxed_in": "r²SCAN", "starting_structure": "a calculated one from the Alexandria database"}, "ground_state": {"method": "r²SCAN", "program": "dft", "energy_above_hull_meV_per_atom": 91, "magnetic_order": "ferromagnetic", "kind_of_order_is_decided_in_this_method": false}, "notes_on_the_results": {"notes": ["By Löwdin's projections in the DFT code, In's p orbital along the axis of Vzz holds 0.80 electrons, and the two across it 0.82 each on average. These counts move charge from anions to cations, so they compare only between sites with like neighbours, and to about 0.03 electron. In our tests an imbalance of under 0.2 electron followed the gradient poorly.", "At Ba1, Ba2, Ba3 and Zn, a coarser mesh of k-points may change the gradient by up to a quarter, or by 0.04 × 10²¹ V/m² where it is small.", "Where the asymmetry is near 1, Vzz's sign and axis say little.", "The remaining notes are on the crystal's structure and ground state.", "Another structure of this formula, one from Alexandria in space group Cmcm, lies 59 meV per atom below the crystal.", "The magnetic order is undecided, since a rougher run with opposed spins, which are slight within the atomic spheres, ended near or below parallel spins and wasn't followed up."]}, "run_times": {"this_property": ["r²SCAN single point with electric field gradients (20 atoms, 240 k-points, spin-polarised): 7.7 min on 16 vCPUs (Intel Xeon).", "r²SCAN single point with electric field gradients on a coarser k-mesh as a check (20 atoms, 100 k-points, spin-polarised): 3.1 min on 16 vCPUs (Intel Xeon).", "r²SCAN single point, 2 runs (20 atoms, 100 k-points, spin-polarised): 6.9 to 51 min each on 16 vCPUs (Intel Xeon).", "r²SCAN single point, with its SCF unconverged (20 atoms, 100 k-points, spin-polarised): 9.4 min on 16 vCPUs (Intel Xeon).", "Together these used 21 vCPU-hours."]}}